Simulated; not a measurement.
{"fragment": "Mo(C6H6)2", "formula": "MoC12H12", "covered_by": "O*, 16 in the cell, or 9.1 a nm²", "abbreviations": {"C6H6": "benzene, C6H6"}, "face": "Mo(110)", "about": "Part of a network of reactions for the thermal atomic layer deposition of Mo on itself. The slab was cut from the crystal at rev-vdW-DF2's lattice (a = 3.149 Å), and is 6.7 Å thick, with its lowest 50% of atoms held. In rev-vdW-DF2's tests of this slab with Cl, CO and an adatom, a finer k-mesh than the energies' moved an energy of adsorption by up to 0.03 eV (1.5%), a wider cell (where the site was the same) by 0.02 eV (0.8%), and more held layers by 0.02 eV (0.9%), where the percentages are of those energies' mean size. ", "method": "Plane-wave PAW DFT in our DFT code. rev-vdW-DF2 made the structures and vibrations, from starts that learned potentials proposed, and r²SCAN+rVV10, optB88-vdW and RPBE are single points on those structures. optB88-vdW is close kin to rev-vdW-DF2, so their agreement shows little. RPBE has no dispersion, so it binds large fragments too weakly, to the slab and to each other. A star marks what is adsorbed. Energies are electronic, with no zero-point energy unless they say so. PET-MAD ran with D3 dispersion. The slab is Mo100, with its lowest 50 atoms held, in a cell of 1.75 nm² by 27.5 Å, with a dipole correction. Its k-mesh is 2×2 shifted for structures and 3×3 for energies, which are extrapolated from a Gaussian smearing of 0.2 eV. Each energy had a search for lower electronic states. rev-vdW-DF2's also tested for a magnet, and the other methods have spin only where it found one. In a bond or a structure the slab's atoms are marked (s) and the layer's (l), and z is from the slab's highest atom under the layer alone. Atoms count as bonded within 1.22 times the sum of their covalent radii plus 0.1 Å, and hollows of different stacking aren't told apart. Wavenumbers are with the slab held still, so by the reduced mass the stretch of a bond to one of its atoms is too low, by up to about half where that atom is much the lighter. The layer is held still too, so the stretch of a heavy atom's bond to one of its light atoms can be several times too low. The layer's copies are spectators, and whatever the equation names is added to them. Every structure has that same count, which stay whole on the slab but are arranged anew, and its energy is taken against the layer alone, as its own search arranged it, which needn't be the lowest way. What is added can squeeze the spectators into the rest of a small cell, which can cost more than on a wide face at this coverage. Only a metal atom that is added, bare or in a complex, may bond to spectators, and not if one of its ligands is their like. Any other bond to one counts as another species, and so as another step. Whether such a layer would form, or last at a process's temperature, isn't tested here.", "the_layer_alone_in_rev-vdW-DF2": {"copies_by_their_bonds": {"O to 3 Mo": 15, "O to 4 Mo": 1}}, "known_errors": ["Against 9 binding energies of H, O and small molecules on Ru, Rh and Ir, derived from measurements, the mean absolute error was 0.33 eV (29% of the mean size) in rev-vdW-DF2, 0.49 (43%) in r²SCAN+rVV10, 0.33 (29%) in optB88-vdW and 0.29 (25%) in RPBE. In rev-vdW-DF2, all of them were too strong. RPBE's error is mostly that of NH₃ and two alkanes, which it binds too weakly or not at all. In rev-vdW-DF2, 7 differences between them of over 0.2 eV (0.61 on average) were 25% off, and 100% had the right sign. So rev-vdW-DF2 missed our pass mark (0.2 eV and 25%, with differences under 50% off and 85% right in sign). Trends between faces are barely tested. No measured case had a halogen, a precursor or a large ligand, or was on Mo or a compound.", "In all 26 whole reactions that were checked against tabulated enthalpies (of metal halides, carbonyls and RuO₄), all four methods put the way from the gaseous precursor to the film too far uphill, by a mean 1.6 to 1.9 eV a molecule (47% to 57% of the mean size). Their spread doesn't show this error, and how it's shared among the steps is unknown.", "That check is of clean faces. Among spectators only two values were checked, water's binding among O on Ru and CO's barrier to burning among O on Rh (with 0.44 of a layer, against the measured 0.5), and the mean absolute error was 0.18 eV (20% of the mean size) in rev-vdW-DF2, 0.33 (37%) in r²SCAN+rVV10, 0.18 (21%) in optB88-vdW and 0.27 (30%) in RPBE. These are too few for a pass.", "A lower arrangement may exist. A fragment that is no step's reactant has seldom had such a start.", "Of 161 random states and tops on covered faces, a search twice as long from another seed found one lower by over 0.1 eV for 29 (18%), by 1.12 eV at most, and only a higher one for 25. It found one for 1 of the 2 that had none.", "In 14 random cases with no spin in the narrower cells, VASP's r²SCAN+rVV10 gave the saddles' heights over their two ends within 0.008 eV of this program's on average (1.0% of their mean size), and 0.04 eV at worst."], "search": "The learned potential PET-MAD relaxed 56 starts, and then 32 changes to the lowest. The starts brought the free molecule down onto the layer or into a hole in it, or took its poses from the clean face, so a lower form may lie behind a barrier. Another learned potential relaxed the lowest again. DFT relaxed 5 of the proposed structures.", "reaction": "Mo(C6H6)2(g) → Mo(C6H6)2*", "its_energy_eV": {"covered": {"rev-vdW-DF2": -1.78, "r²SCAN+rVV10": -2.08, "optB88-vdW": -1.68, "RPBE": 0.25, "range": "2.33 eV, 161% of their mean size (0.40 eV without RPBE)", "signs": "differ, but only by RPBE's"}, "clean": {"rev-vdW-DF2": -2.0, "r²SCAN+rVV10": -2.25, "optB88-vdW": -1.86, "RPBE": -0.15}}, "rise_from_the_clean_face_eV": {"rev-vdW-DF2": 0.23, "r²SCAN+rVV10": 0.17, "optB88-vdW": 0.19, "RPBE": 0.4, "range": "0.23 eV, 93% of their mean size (0.06 eV without RPBE)", "signs": "agree"}, "in_rev-vdW-DF2": {"bonded": "C to 2 Mo (×3); C to 1 Mo (×3)", "bonded_on_the_clean_face": "C to 3 Mo; C to 1 Mo (×5)", "bonds_to_the_slab_Å": {"C2–Mo(s)": [2.49, 2.62], "C4–Mo(s)": [2.32], "C6–Mo(s)": [2.5, 2.67], "C8–Mo(s)": [2.49], "C10–Mo(s)": [2.35], "C12–Mo(s)": [2.5, 2.66]}, "own_bonds_Å": {"Mo1–C2": 2.34, "Mo1–C4": 2.23, "C2–C4": 1.47, "Mo1–C6": 2.32, "C4–C6": 1.47, "Mo1–C8": 2.32, "C6–C8": 1.48, "Mo1–C10": 2.23, "C8–C10": 1.47, "Mo1–C12": 2.32, "C2–C12": 1.49, "C10–C12": 1.47, "Mo1–C14": 2.31, "Mo1–C16": 2.26, "C14–C16": 1.42, "Mo1–C18": 2.26, "C16–C18": 1.44, "Mo1–C20": 2.31, "C18–C20": 1.42, "Mo1–C22": 2.26, "C20–C22": 1.42, "Mo1–C24": 2.26, "C14–C24": 1.42, "C22–C24": 1.44}, "bader_charge_e": -0.21, "bader_charges_e": {"Mo1": 1.11, "C2": -0.26, "C4": -0.3, "C6": -0.25, "C8": -0.25, "C10": -0.29, "C12": -0.26, "C14": -0.09, "C16": -0.12, "C18": -0.12, "C20": -0.09, "C22": -0.12, "C24": -0.12}, "work_function_eV": {"the_layer_alone": 5.62, "with_it": 4.22}, "wavenumbers_cm-1": "36 41 43 89 93 107 145 170 224 287 300 325 331 363 369 375 381 428 467 493 539 558 596 603 608 739 755 780 797 815 836 838 845 854 867 880 894 898 908 923 952 957 974 988 1001 1046 1052 1099 1109 1120 1127 1240 1263 1310 1323 1324 1332 1333 1361 1418 1421 1438 1470 3066 3069 3077 3078 3079 3081 3084 3090 3090 3094 3099 3101", "to_the_nearest_spectators_Å": ["H3–O(l) 2.75", "H7–O(l) 2.77", "C12–O(l) 2.83"], "structure_Å": "Mo1 0.00 0.00 3.84; C2 -1.44 0.13 2.00; H3 -2.48 0.24 2.29; C4 -0.83 -1.20 2.16; H5 -1.45 -2.07 2.41; C6 0.63 -1.32 2.04; H7 1.08 -2.27 2.31; C8 1.48 -0.11 2.06; H9 2.53 -0.22 2.34; C10 0.87 1.22 2.20; H11 1.48 2.09 2.47; C12 -0.58 1.35 2.04; H13 -1.04 2.29 2.33; C14 0.80 1.13 5.69; H15 1.44 2.02 5.69; C16 -0.60 1.29 5.60; H17 -1.05 2.29 5.58; C18 -1.45 0.13 5.58; H19 -2.53 0.24 5.53; C20 -0.86 -1.16 5.65; H21 -1.51 -2.04 5.61; C22 0.54 -1.32 5.60; H23 0.98 -2.31 5.58; C24 1.39 -0.15 5.62; H25 2.47 -0.27 5.61; Mo(s) -0.88 -1.23 -0.16; Mo(s) -1.74 1.30 -0.17; Mo(s) 1.80 -1.18 -0.16; Mo(s) 0.93 1.37 -0.15; O(l) -4.87 -0.36 1.06; O(l) 1.28 -4.73 1.05; O(l) -3.06 2.27 1.02"}, "run_times": ["a search for a fragment's layers with the learned potential PET-MAD (137 atoms): 3,365 s on 16 vCPUs (AMD EPYC).", "anneals by molecular dynamics, and relaxations with a learned potential, and not DFT (116 atoms): 121 s on one shared H100.", "relaxations with a learned potential, and not DFT, 2 runs (116 to 141 atoms): 2 s each on one shared H100.", "rev-vdW-DF2 relaxation of a slab in our DFT code, 9 runs (116 to 141 atoms): 97 to 4,923 s each on 16 vCPUs (AMD EPYC, Intel Xeon).", "rev-vdW-DF2 single point on a slab in our DFT code, with a search for lower electronic states, 2 runs (116 atoms): 69 to 389 s each on 16 vCPUs (AMD EPYC).", "a search for a fragment's poses with the learned potential PET-MAD (125 atoms): 539 s on 16 vCPUs (AMD EPYC).", "a search for a fragment's poses among spectators with the learned potential PET-MAD (141 atoms): 577 s on 16 vCPUs (AMD EPYC).", "a run of our DFT code that needed more memory, 2 runs (116 to 141 atoms): 248 to 295 s each on 16 vCPUs (AMD EPYC).", "rev-vdW-DF2 single point on a slab in our DFT code, with a search for lower electronic states, 2 runs (116 to 141 atoms): 346 to 1,680 s each on 32 vCPUs (AMD EPYC, Intel Xeon).", "r²SCAN+rVV10 single point on a slab in our DFT code, with a search for lower electronic states, 2 runs (116 to 141 atoms): 479 to 893 s each on 16 vCPUs (AMD EPYC, Intel Xeon).", "optB88-vdW single point on a slab in our DFT code, with a search for lower electronic states, 2 runs (116 to 141 atoms): 127 to 135 s each on 16 vCPUs (AMD EPYC).", "RPBE single point on a slab in our DFT code, with a search for lower electronic states, 2 runs (116 to 141 atoms): 114 to 162 s each on 16 vCPUs (AMD EPYC).", "rev-vdW-DF2 force constants of an adsorbate by finite differences in our DFT code, 5 runs (141 atoms): 1,414 to 3,182 s each on 16 vCPUs (AMD EPYC, Intel Xeon)."]}